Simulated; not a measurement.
{"series": "recombinative desorption, as the reaction changes (crystal: GaAs; face: (110); cover of the other sites: none; site: two bonded surface atoms; site's atoms: Al and As)", "what_changes": "the reaction", "about": "These values are gathered from the members' own records, and the series may have further members that aren't given here. A pair of members is compared in the methods that have both. The methods disagree on it if two put it in opposite orders, each by more than any stated margin, and it's otherwise too close to tell if one is within that margin. Signs are counted likewise. A percentage is null where the mean size is within the margin. Agreement between methods doesn't show that they're right.", "quantities": [{"quantity": "the barrier from the lowest earlier minimum on the surface to the saddle, in eV", "methods_and_checks": ["Plane-wave PAW DFT on slabs in the DFT code, with no zero-point terms. A learned potential proposed the structures, r²SCAN+rVV10 converged them, and any other method is a single point on those. This sort of step missed our check against measurements. Against 6 measured barriers to the desorption of H₂ from Si, Ge and diamond, and of HCl and HBr from Ge, with zero-point terms added and the lowest of our mechanisms for each, r²SCAN+rVV10 was off by 0.33 eV on average (15% of their mean size), and too high in 4. On the same structures the error was 0.34 eV (15%) in HSE06-D3(BJ), 0.43 eV (19%) in rev-vdW-DF2, 0.49 eV (21%) in RPBE. Of 8 differences over 0.3 eV between those cases, r²SCAN+rVV10 had the right sign in 8, and was off by 0.63 eV (39%) on average. Most of the references rest on desorption peaks with an assumed prefactor, and are uncertain by about 15%. The largest misses, on diamond, are each for one mechanism. RPBE has no dispersion term, so can put a state that dispersion binds, as it does a large adsorbed molecule, far too high. The methods' agreement is therefore also counted without it."], "members": [{"member": "CH₃* + H* → CH₄(g), at two bonded surface atoms (Al–CH₃ and As–H)", "note": "Its own record lists a doubt.", "r²SCAN+rVV10": 1.42, "HSE06-D3(BJ)": 1.5, "rev-vdW-DF2": 1.34, "RPBE": 1.37, "ωB97M-V": 1.72}, {"member": "H* + H* → H₂(g), at two bonded surface atoms (Al–H and As–H)", "note": "Its own record lists a doubt.", "r²SCAN+rVV10": 1.23, "HSE06-D3(BJ)": 1.31, "rev-vdW-DF2": 1.15, "RPBE": 1.13, "ωB97M-V": 1.51}], "agreement": {"margin": 0.03, "all methods but RPBE": {"on_each_member's_sign": {"agree": 2, "disagree": 0}, "on_each_pair's_order": {"agree": 1, "disagree": 0}}, "all methods": {"on_each_member's_sign": {"agree": 2, "disagree": 0}, "on_each_pair's_order": {"agree": 1, "disagree": 0}}, "HSE06-D3(BJ) against r²SCAN+rVV10": {"on_each_member's_sign": {"agree": 2, "disagree": 0}, "on_each_pair's_order": {"agree": 1, "disagree": 0}, "mean_difference": 0.08, "mean_absolute_difference_as_percent_of_the_mean_size": 6.0, "mean_absolute_difference_in_changes_between_members_as_percent_of_their_mean_size": 0.0}, "rev-vdW-DF2 against r²SCAN+rVV10": {"on_each_member's_sign": {"agree": 2, "disagree": 0}, "on_each_pair's_order": {"agree": 1, "disagree": 0}, "mean_difference": -0.08, "mean_absolute_difference_as_percent_of_the_mean_size": 6.0, "mean_absolute_difference_in_changes_between_members_as_percent_of_their_mean_size": 0.0}, "ωB97M-V against r²SCAN+rVV10": {"on_each_member's_sign": {"agree": 2, "disagree": 0}, "on_each_pair's_order": {"agree": 1, "disagree": 0}, "mean_difference": 0.29, "mean_absolute_difference_as_percent_of_the_mean_size": 21.9, "mean_absolute_difference_in_changes_between_members_as_percent_of_their_mean_size": 10.5}, "RPBE against r²SCAN+rVV10": {"on_each_member's_sign": {"agree": 2, "disagree": 0}, "on_each_pair's_order": {"agree": 1, "disagree": 0}, "mean_difference": -0.075, "mean_absolute_difference_as_percent_of_the_mean_size": 5.7, "mean_absolute_difference_in_changes_between_members_as_percent_of_their_mean_size": 26.3}}}, {"quantity": "the largest rise on the whole way from the reactants to the products, any desorption included, in eV", "methods_and_checks": ["Plane-wave PAW DFT on slabs in the DFT code, with no zero-point terms. A learned potential proposed the structures, r²SCAN+rVV10 converged them, and any other method is a single point on those. This sort of step missed our check against measurements. Against 6 measured barriers to the desorption of H₂ from Si, Ge and diamond, and of HCl and HBr from Ge, with zero-point terms added and the lowest of our mechanisms for each, r²SCAN+rVV10 was off by 0.33 eV on average (15% of their mean size), and too high in 4. On the same structures the error was 0.34 eV (15%) in HSE06-D3(BJ), 0.43 eV (19%) in rev-vdW-DF2, 0.49 eV (21%) in RPBE. Of 8 differences over 0.3 eV between those cases, r²SCAN+rVV10 had the right sign in 8, and was off by 0.63 eV (39%) on average. Most of the references rest on desorption peaks with an assumed prefactor, and are uncertain by about 15%. The largest misses, on diamond, are each for one mechanism. RPBE has no dispersion term, so can put a state that dispersion binds, as it does a large adsorbed molecule, far too high. The methods' agreement is therefore also counted without it."], "members": [{"member": "CH₃* + H* → CH₄(g), at two bonded surface atoms (Al–CH₃ and As–H)", "note": "Its own record lists a doubt.", "r²SCAN+rVV10": 1.42, "HSE06-D3(BJ)": 1.5, "rev-vdW-DF2": 1.34, "RPBE": 1.37, "ωB97M-V": 1.72}, {"member": "H* + H* → H₂(g), at two bonded surface atoms (Al–H and As–H)", "note": "Its own record lists a doubt.", "r²SCAN+rVV10": 1.23, "HSE06-D3(BJ)": 1.31, "rev-vdW-DF2": 1.15, "RPBE": 1.13, "ωB97M-V": 1.51}], "agreement": {"margin": 0.03, "all methods but RPBE": {"on_each_member's_sign": {"agree": 2, "disagree": 0}, "on_each_pair's_order": {"agree": 1, "disagree": 0}}, "all methods": {"on_each_member's_sign": {"agree": 2, "disagree": 0}, "on_each_pair's_order": {"agree": 1, "disagree": 0}}, "HSE06-D3(BJ) against r²SCAN+rVV10": {"on_each_member's_sign": {"agree": 2, "disagree": 0}, "on_each_pair's_order": {"agree": 1, "disagree": 0}, "mean_difference": 0.08, "mean_absolute_difference_as_percent_of_the_mean_size": 6.0, "mean_absolute_difference_in_changes_between_members_as_percent_of_their_mean_size": 0.0}, "rev-vdW-DF2 against r²SCAN+rVV10": {"on_each_member's_sign": {"agree": 2, "disagree": 0}, "on_each_pair's_order": {"agree": 1, "disagree": 0}, "mean_difference": -0.08, "mean_absolute_difference_as_percent_of_the_mean_size": 6.0, "mean_absolute_difference_in_changes_between_members_as_percent_of_their_mean_size": 0.0}, "ωB97M-V against r²SCAN+rVV10": {"on_each_member's_sign": {"agree": 2, "disagree": 0}, "on_each_pair's_order": {"agree": 1, "disagree": 0}, "mean_difference": 0.29, "mean_absolute_difference_as_percent_of_the_mean_size": 21.9, "mean_absolute_difference_in_changes_between_members_as_percent_of_their_mean_size": 10.5}, "RPBE against r²SCAN+rVV10": {"on_each_member's_sign": {"agree": 2, "disagree": 0}, "on_each_pair's_order": {"agree": 1, "disagree": 0}, "mean_difference": -0.075, "mean_absolute_difference_as_percent_of_the_mean_size": 5.7, "mean_absolute_difference_in_changes_between_members_as_percent_of_their_mean_size": 26.3}}}, {"quantity": "the reaction energy, in eV", "methods_and_checks": ["Plane-wave PAW DFT on slabs in the DFT code, with no zero-point terms. A learned potential proposed the structures, r²SCAN+rVV10 converged them, and any other method is a single point on those. This sort of step missed our check against measurements. Against 6 measured barriers to the desorption of H₂ from Si, Ge and diamond, and of HCl and HBr from Ge, with zero-point terms added and the lowest of our mechanisms for each, r²SCAN+rVV10 was off by 0.33 eV on average (15% of their mean size), and too high in 4. On the same structures the error was 0.34 eV (15%) in HSE06-D3(BJ), 0.43 eV (19%) in rev-vdW-DF2, 0.49 eV (21%) in RPBE. Of 8 differences over 0.3 eV between those cases, r²SCAN+rVV10 had the right sign in 8, and was off by 0.63 eV (39%) on average. Most of the references rest on desorption peaks with an assumed prefactor, and are uncertain by about 15%. The largest misses, on diamond, are each for one mechanism. RPBE has no dispersion term, so can put a state that dispersion binds, as it does a large adsorbed molecule, far too high. The methods' agreement is therefore also counted without it."], "members": [{"member": "CH₃* + H* → CH₄(g), at two bonded surface atoms (Al–CH₃ and As–H)", "note": "Its own record lists a doubt.", "r²SCAN+rVV10": 0.12, "HSE06-D3(BJ)": 0.18, "rev-vdW-DF2": 0.0, "RPBE": -0.39, "ωB97M-V": 0.19}, {"member": "H* + H* → H₂(g), at two bonded surface atoms (Al–H and As–H)", "note": "Its own record lists a doubt.", "r²SCAN+rVV10": 0.3, "HSE06-D3(BJ)": 0.35, "rev-vdW-DF2": 0.17, "RPBE": 0.0, "ωB97M-V": 0.36}], "agreement": {"margin": 0.03, "all methods but RPBE": {"on_each_member's_sign": {"agree": 1, "disagree": 0, "too_close_to_tell": 1}, "on_each_pair's_order": {"agree": 1, "disagree": 0}}, "all methods": {"on_each_member's_sign": {"agree": 0, "disagree": 1, "too_close_to_tell": 1}, "on_each_pair's_order": {"agree": 1, "disagree": 0}}, "HSE06-D3(BJ) against r²SCAN+rVV10": {"on_each_member's_sign": {"agree": 2, "disagree": 0}, "on_each_pair's_order": {"agree": 1, "disagree": 0}, "mean_difference": 0.055, "mean_absolute_difference_as_percent_of_the_mean_size": 26.2, "mean_absolute_difference_in_changes_between_members_as_percent_of_their_mean_size": 5.6}, "rev-vdW-DF2 against r²SCAN+rVV10": {"on_each_member's_sign": {"agree": 1, "disagree": 0, "too_close_to_tell": 1}, "on_each_pair's_order": {"agree": 1, "disagree": 0}, "mean_difference": -0.125, "mean_absolute_difference_as_percent_of_the_mean_size": 59.5, "mean_absolute_difference_in_changes_between_members_as_percent_of_their_mean_size": 5.6}, "ωB97M-V against r²SCAN+rVV10": {"on_each_member's_sign": {"agree": 2, "disagree": 0}, "on_each_pair's_order": {"agree": 1, "disagree": 0}, "mean_difference": 0.065, "mean_absolute_difference_as_percent_of_the_mean_size": 31.0, "mean_absolute_difference_in_changes_between_members_as_percent_of_their_mean_size": 5.6}, "RPBE against r²SCAN+rVV10": {"on_each_member's_sign": {"agree": 0, "disagree": 1, "too_close_to_tell": 1}, "on_each_pair's_order": {"agree": 1, "disagree": 0}, "mean_difference": -0.405, "mean_absolute_difference_as_percent_of_the_mean_size": 192.9, "mean_absolute_difference_in_changes_between_members_as_percent_of_their_mean_size": 116.7}}}]}